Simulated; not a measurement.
{"film": "amorphous In–Ga–Zn oxide (In:Ga:Zn = 1:3:2)", "defect": "an oxygen vacancy", "method": "Plane-wave PAW DFT in VASP 6.6.1, with the potentials In_d, Ga_d_GW, Zn, O and H, at 450 eV, in a periodic amorphous cell of about 72 metal atoms, made self-consistent at the one k-point (¼, ¼, ¼). Each run begins with a rough one in PBEsol, which in a charged cell gives a BRMIX warning, as it starts from neutral atoms. Every run is a single point at a structure that r²SCAN relaxed in our DFT code, in a cell that a learned potential had quenched. A defect's structure is a minimum from a search about one site. It needn't be the lowest there, nor its charge the stable one. The cell has one defect for about 100 O, and a uniform background cancels any charge. Its O are matched to the perfect film's by the least movement, which also names any vacant site, and a distance from the defect is from the nearest of that site and its H. r²SCAN and LAK are meta-GGAs, and HSE06 is a screened hybrid. A shift is a core electron's binding energy, as XPS sees it, less its element's mean in the perfect cell. An initial-state shift has no hole, and is that of the depth of r²SCAN's 1s level, for the metals too. A shift with the hole comes from the cost in total energy of taking an electron from one atom's O 1s, In 3d, Ga 2p or Zn 2p shell and out of the cell, while the valence electrons relax, without spin, and the atoms and the other core electrons are held. That cost less the 1s level's depth is set against its mean over eight O, or two atoms of that metal, drawn at random from the perfect cell, and the difference is added to the initial-state shift. A defect's cell is aligned with the perfect one on the levels of the half of the atoms that lie furthest from the defect. The atoms described are any hydroxyl's O, the nearest metal to any H on metal and, where electrons are trapped, the nearby metal or pair of metals whose spheres gain most s electrons in r²SCAN. Beside an H, those must also match the metals that hold the electrons in our DFT code. If that leaves no O or no metal, the most changed one is added, which is that within 4 Å whose 1s level the defect moves most, up or down. In, Ga and Zn count as bonded to O within 2.65, 2.35 and 2.5 Å, and to H within 2.45, 2.2 and 2.25, and H to O within 1.3.", "film's_making": "The film is modelled by 8 cubic, periodic and stoichiometric cells of 168 atoms, with no surface and no hydrogen of their own. A learned potential cooled each from a melt, at 10 K/ps from 1,900 to 700 K, at no pressure. r²SCAN relaxed the cells to zero pressure, though a cube keeps a shear stress of about 1 GPa, and aged them: it put a vacancy (neutral, and +2) or a proton at each O, or a hydride beside each metal atom, relaxed, undid that and relaxed again, and kept any form that was over 0.04 eV lower with no O–O or metal–metal bond. A wider search can still find lower ones. A sputtered or ALD film isn't made so, and its structure may differ.", "known_errors": "An initial-state shift can have the wrong sign beside a defect: in our first 450 or so defects, r²SCAN's hole added 0.4 to 1.0 eV at a hydroxyl, and took 0.3 to 1.0 eV from a metal with trapped electrons, 0.2 ± 0.1 from a hydride's metal and 0.1 ± 0.2 from an O beside a vacancy. Beside a charged defect that was alone, with no free carriers, the shifts would be roughly 0.2 eV higher for each positive charge and lower for each negative one, which can be 100% of them, and that isn't added. The few drawn atoms leave the zero of the shifts with a hole unsure by about 0.04 eV, or 8% of a shift of 0.5 eV. In five defects' cells, a cutoff of 600 eV or four k-points moved r²SCAN's shifts by at most 0.01 eV, or 2% of their mean size. Between gases, such shifts were within about 5% of those of PySCF with all electrons, though each metal had only two or three gases. No larger cell was tried, and no second code has repeated a film.", "lab_check": "Against hydroxyls' measured O 1s shifts in eight crystalline hydroxides and oxyhydroxides, r²SCAN's were 14% (0.16 eV) off on average, mostly too small, which passes our bar of 25%. LAK's and HSE06's were 12% off. In amorphous InGaZnO₄, ZnGa₂O₄ and ZnAl₂O₄, seven separations of O 1s from a metal's line, less the same in that metal's own oxide, were 92% (0.23 eV) off in r²SCAN, which misses that bar, though the sources themselves scatter by 0.1 to 0.3 eV. The shifts of metal–metal bonds in GaSe and InSe had the right sign and were 33% too small, but are too few for a test. No shift at a vacancy or a hydride was checked.", "series": "XPS shifts: oxygen vacancies in amorphous In–Ga–Zn oxide (In:Ga:Zn = 1:3:2)", "cell": {"name": "cell 5, site 165", "atoms_with_no_defect": "In12 Ga36 Zn24 O96", "side_Å": 12.89, "film's_density_g/cm³": 5.48}, "charge": "+2", "metals_about_the_vacant_site_in_the_perfect_film": "InGaZn", "atoms_within_4_Å_of_the_defect_or_described_below,_by_their_numbers_in_this_cell,_xyz_in_Å": "the vacant site: 0.00 0.00 0.00; Zn 71: 0.55 -1.10 2.07; O 152: 0.27 1.60 -2.23; O 100: -2.21 -1.40 -1.01; In 11: -1.35 2.54 0.56; O 117: -0.84 -2.34 1.69; O 111: 0.62 2.98 0.19; Ga 44: 1.56 0.50 -2.79; Ga 29: -1.80 -2.73 0.17; O 151: 2.38 -1.63 1.61; O 142: 0.21 -0.93 -3.20; O 164: 2.83 -0.39 -1.75; O 125: -3.11 1.15 0.57; Ga 25: -1.59 -1.21 -2.78; O 156: 1.17 0.25 3.25; Zn 58: 3.43 -0.69 0.08; O 105: -1.06 2.34 2.57; Zn 60: -1.53 2.01 -2.73; Zn 63: 0.78 3.36 -1.64; O 119: -2.66 0.29 -2.93; Zn 57: 0.67 2.08 3.33", "atoms": [{"line": "O 1s of atom 117", "is": "the most changed O within 4 Å", "neighbours_(and_how_many_O_each_metal_has)": "Ga at 1.84 Å (4 O), Zn at 1.90 Å (3 O), Zn at 2.13 Å (4 O), In at 2.37 Å (6 O)", "from_the_defect_Å": 3.01, "in_the_perfect_film": "Ga at 1.83 Å (4 O), Zn at 2.03 Å (4 O), Zn at 2.06 Å (4 O), In at 2.30 Å (6 O)", "moved_from_there_Å": 0.06, "initial-state_shift_in_r²SCAN_eV": 0.82, "of_which_the_change_from_the_perfect_film_eV": 0.36, "shift_with_the_hole_eV": {"r²SCAN": 0.77, "LAK": 0.77, "HSE06": 0.81}}, {"line": "Zn 2p of atom 71", "is": "the most changed metal within 4 Å", "neighbours": "O at 1.90, 1.90 and 1.96 Å; nearest metal Zn at 2.74 Å", "from_the_defect_Å": 2.41, "in_the_perfect_film": "O at 1.94, 1.99, 2.01 and 2.03 Å; nearest metal Zn at 2.86 Å", "moved_from_there_Å": 0.47, "initial-state_shift_in_r²SCAN_eV": 1.13, "of_which_the_change_from_the_perfect_film_eV": 1.17, "shift_with_the_hole_eV": {"r²SCAN": 0.93, "LAK": 0.85, "HSE06": 0.98}}], "other_atoms_within_4_Å": {"columns": "the atom (and its neighbours), its distance from the defect in Å, its initial-state shift in r²SCAN, and the change in that from the perfect film, in eV", "rows": ["O 152 (GaZn2) 2.76 -0.69 0.02", "O 100 (InGa2) 2.80 0.32 0.13", "In 11 (5 O) 2.92 0.04 0.27", "O 111 (InZn2) 3.05 -0.69 0.27", "Ga 44 (4 O) 3.24 0.20 0.50", "Ga 29 (4 O) 3.27 0.25 0.03", "O 151 (InZn3) 3.30 0.23 0.31", "O 142 (Ga3) 3.34 0.11 -0.22", "O 164 (Ga2Zn) 3.35 0.13 -0.09", "O 125 (In2GaZn) 3.37 0.16 0.15", "Ga 25 (4 O) 3.43 0.24 0.18", "O 156 (Zn3, was GaZn3) 3.46 -0.08 0.24", "Zn 58 (4 O) 3.50 0.10 0.18", "O 105 (In2Zn) 3.63 -0.57 0.14", "Zn 60 (4 O) 3.72 -0.31 -0.08", "Zn 63 (4 O) 3.82 -0.41 0.06", "O 119 (InGaZn2) 3.97 -0.14 0.04", "Zn 57 (4 O) 3.99 0.19 0.01"]}, "initial-state_shifts_in_r²SCAN_of_the_cell's_95_O": {"mean_change_from_the_perfect_film_of_the_11_within_4_Å_eV": 0.12, "greatest_eV": {"here": 1.02, "at_the_same_sites_in_the_perfect_film": 1.03}, "number_over_+0.8_eV": {"here": 6, "at_the_same_sites_in_the_perfect_film": 2}}, "rough_addition_to_the_shifts_beside_the_defect_if_it_were_alone,_with_no_background_or_free_carriers,_as_a_point_charge_in_the_film's_calculated_static_permittivity_eV": 0.46, "mean_seconds_for_one_hole_on_16_vCPUs,_with_the_last_two_starting_from_r²SCAN's_orbitals": {"the start in PBEsol": 251, "r²SCAN": 414, "LAK": 382, "HSE06": 2532}, "run_times": ["r²SCAN ground state, with core levels and field gradients, in VASP, 2 runs (167 to 168 atoms): 504 to 782 s each on 16 vCPUs (AMD EPYC, Intel Xeon).", "single points with a core hole in r²SCAN, then LAK, then HSE06, in VASP, 2 runs (167 atoms): 2,792 to 4,371 s each on 16 vCPUs (AMD EPYC, Intel Xeon).", "LAK ground state, with core levels and field gradients, in VASP (167 atoms): 910 s on 16 vCPUs (AMD EPYC).", "HSE06 ground state, with core levels and field gradients, in VASP (167 atoms): 3,124 s on 16 vCPUs (Intel Xeon)."]}